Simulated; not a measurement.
{"formula": "ZnGaSb2", "space_group": "I-42d", "property": "electric field gradients and quadrupole couplings", "method": {"name": "r²SCAN+rVV10", "program": "dft", "known_error": "In our tests on 74 crystals, 83 quadrupole couplings of various elements lay typically 10% from the measured ones, and within 25% four times in five, though small ones can be far off."}, "notes": ["The gradients are for atoms at rest. Vzz is the tensor's principal value of largest size. A coupling is the size of eQVzz/h, for the isotope's tabulated quadrupole moment Q (Stone, IAEA, INDC(NDS)-0833, 2021).", "Spin–orbit coupling is left out, which can move the gradients at and beside Sb. In our tests it moved some heavy elements' by next to nothing, and Bi's in Bi₂Se₃ by over half."], "caution": "Some of these results are doubtful; see the notes after them.", "values": {"sites": {"Zn": {"Vzz_1e21_V_per_m2": 0.48, "asymmetry": 0.0, "isotope": "67Zn", "quadrupole_coupling_size_MHz": 1.42, "highest_NQR_line_MHz": 0.426}, "Ga": {"Vzz_1e21_V_per_m2": 0.15, "asymmetry": 0.0, "isotope": "69Ga", "quadrupole_coupling_size_MHz": 0.611, "highest_NQR_line_MHz": 0.305}, "Sb": {"Vzz_1e21_V_per_m2": 5.77, "asymmetry": 0.78, "Vzz_axis": "at 89° to its shortest bond (to Zn)", "isotope": "121Sb", "quadrupole_coupling_size_MHz": 75.8, "highest_NQR_line_MHz": 20.8}}}, "structure": {"cell": {"a": 6.076, "c": 12.024}, "sites": [["Zn", "4a", 0, 0, 0], ["Ga", "4b", 0, 0, 0.5], ["Sb", "8d", 0.2459, 0.25, 0.125]], "relaxed_in": "r²SCAN+rVV10", "starting_structure": "a calculated one from the Alexandria database"}, "ground_state": {"method": "r²SCAN+rVV10", "program": "dft", "energy_above_hull_meV_per_atom": 82, "magnetic_order": "none"}, "notes_on_the_results": {"notes": ["By Löwdin's projections, Sb's p orbital along the axis of Vzz holds 1.10 electrons, and the two across it 1.30 each on average. These counts move charge from anions to cations, so they compare only between sites with like neighbours, and to about 0.03 electron. In our tests such counts followed large changes of a gradient, but not always those of about 10%.", "At Zn and Ga, a coarser mesh of k-points may change the gradient by up to a quarter, or by 0.04 × 10²¹ V/m² where it is small."]}, "run_times": {"this_property": ["r²SCAN+rVV10 single point with electric field gradients, 2 runs (8 atoms): 10 s (864 k-points) and 23 s (2,025 k-points) on 16 vCPUs.", "r²SCAN+rVV10 single point (8 atoms, 432 k-points): 42 s on 4 vCPUs (Intel Xeon).", "Together these used 12 vCPU-minutes."]}}